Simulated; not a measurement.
{"series": "Responses to fields and strains: Fluorite oxides with 1 uncompensated anion vacancy, in a cell of 32 formula units, as a (001) film at 0% strain", "what_changes": "the host", "about": "These values are gathered from the members' own records, and the series may have further members that aren't given here. A pair of members is compared in the methods that have both. The methods disagree on it if two put it in opposite orders, each by more than any stated margin, and it's otherwise too close to tell if one is within that margin. Signs are counted likewise. A percentage is null where the mean size is within the margin. Agreement between methods doesn't show that they're right.", "quantities": [{"quantity": "the polar phase's static permittivity normal to the film", "methods_and_checks": ["DFT, for one domain at 0 K, from structures that the learned potential PET-MAD proposed. Each functional has its own relaxations. Against measurements, the static permittivity of stress-free cells in r²SCAN+rVV10 had errors of −31 to +145% (8 values) in HfO2 and its alloys and −11 to +27% (6 values) in ZrO2 and its alloys."], "members": [{"member": "Hf0.5Zr0.5O2", "r²SCAN+rVV10": 23.8, "r²SCAN": 24.6, "PBEsol": 24.6, "LDA": 23.1}, {"member": "HfO2", "r²SCAN+rVV10": 21.4, "r²SCAN": 22.0, "PBEsol": 22.2, "LDA": 20.9}, {"member": "ZrO2", "r²SCAN+rVV10": 26.8, "r²SCAN": 27.6, "PBEsol": 27.4, "LDA": 25.5}], "agreement": {"margin": 0.3, "all methods": {"on_each_member's_sign": {"agree": 3, "disagree": 0}, "on_each_pair's_order": {"agree": 3, "disagree": 0}}, "r²SCAN against r²SCAN+rVV10": {"on_each_member's_sign": {"agree": 3, "disagree": 0}, "on_each_pair's_order": {"agree": 3, "disagree": 0}, "mean_difference": 0.733, "mean_absolute_difference_as_percent_of_the_mean_size": 3.1, "mean_absolute_difference_in_changes_between_members_as_percent_of_their_mean_size": 3.7}, "PBEsol against r²SCAN+rVV10": {"on_each_member's_sign": {"agree": 3, "disagree": 0}, "on_each_pair's_order": {"agree": 3, "disagree": 0}, "mean_difference": 0.733, "mean_absolute_difference_as_percent_of_the_mean_size": 3.1, "mean_absolute_difference_in_changes_between_members_as_percent_of_their_mean_size": 3.7}, "LDA against r²SCAN+rVV10": {"on_each_member's_sign": {"agree": 3, "disagree": 0}, "on_each_pair's_order": {"agree": 3, "disagree": 0}, "mean_difference": -0.833, "mean_absolute_difference_as_percent_of_the_mean_size": 3.5, "mean_absolute_difference_in_changes_between_members_as_percent_of_their_mean_size": 14.8}}}, {"quantity": "the polar phase's e33, in C/m²", "methods_and_checks": ["DFT, for one domain at 0 K, from structures that the learned potential PET-MAD proposed. Each functional has its own relaxations. Signs are for an axis along the polarisation, as counted from the fluorite structure. This quantity wasn't checked against measurements in HfO2 or ZrO2."], "members": [{"member": "Hf0.5Zr0.5O2", "r²SCAN+rVV10": -1.69, "r²SCAN": -1.52, "PBEsol": -1.61, "LDA": -1.8}, {"member": "HfO2", "r²SCAN+rVV10": -1.52, "r²SCAN": -1.38, "PBEsol": -1.45, "LDA": -1.6}, {"member": "ZrO2", "r²SCAN+rVV10": -1.85, "r²SCAN": -1.65, "PBEsol": -1.74, "LDA": -1.99}], "agreement": {"margin": 0.015, "all methods": {"on_each_member's_sign": {"agree": 3, "disagree": 0}, "on_each_pair's_order": {"agree": 3, "disagree": 0}}, "r²SCAN against r²SCAN+rVV10": {"on_each_member's_sign": {"agree": 3, "disagree": 0}, "on_each_pair's_order": {"agree": 3, "disagree": 0}, "mean_difference": 0.17, "mean_absolute_difference_as_percent_of_the_mean_size": 10.1, "mean_absolute_difference_in_changes_between_members_as_percent_of_their_mean_size": 18.2}, "PBEsol against r²SCAN+rVV10": {"on_each_member's_sign": {"agree": 3, "disagree": 0}, "on_each_pair's_order": {"agree": 3, "disagree": 0}, "mean_difference": 0.0867, "mean_absolute_difference_as_percent_of_the_mean_size": 5.1, "mean_absolute_difference_in_changes_between_members_as_percent_of_their_mean_size": 12.1}, "LDA against r²SCAN+rVV10": {"on_each_member's_sign": {"agree": 3, "disagree": 0}, "on_each_pair's_order": {"agree": 3, "disagree": 0}, "mean_difference": -0.11, "mean_absolute_difference_as_percent_of_the_mean_size": 6.5, "mean_absolute_difference_in_changes_between_members_as_percent_of_their_mean_size": 18.2}}}, {"quantity": "the polar phase's d33 with its plane clamped, in pm/V", "methods_and_checks": ["DFT, for one domain at 0 K, from structures that the learned potential PET-MAD proposed. Each functional has its own relaxations. Signs are for an axis along the polarisation, as counted from the fluorite structure. This quantity wasn't checked against measurements in HfO2 or ZrO2."], "members": [{"member": "Hf0.5Zr0.5O2", "r²SCAN+rVV10": -4.54, "r²SCAN": -4.03, "PBEsol": -4.49, "LDA": -4.92}, {"member": "HfO2", "r²SCAN+rVV10": -3.87, "r²SCAN": -3.49, "PBEsol": -3.88, "LDA": -4.16}, {"member": "ZrO2", "r²SCAN+rVV10": -5.21, "r²SCAN": -4.55, "PBEsol": -5.06, "LDA": -5.68}], "agreement": {"margin": 0.05, "all methods": {"on_each_member's_sign": {"agree": 3, "disagree": 0}, "on_each_pair's_order": {"agree": 3, "disagree": 0}}, "r²SCAN against r²SCAN+rVV10": {"on_each_member's_sign": {"agree": 3, "disagree": 0}, "on_each_pair's_order": {"agree": 3, "disagree": 0}, "mean_difference": 0.517, "mean_absolute_difference_as_percent_of_the_mean_size": 11.4, "mean_absolute_difference_in_changes_between_members_as_percent_of_their_mean_size": 20.9}, "PBEsol against r²SCAN+rVV10": {"on_each_member's_sign": {"agree": 3, "disagree": 0}, "on_each_pair's_order": {"agree": 3, "disagree": 0}, "mean_difference": 0.0633, "mean_absolute_difference_as_percent_of_the_mean_size": 1.5, "mean_absolute_difference_in_changes_between_members_as_percent_of_their_mean_size": 11.9}, "LDA against r²SCAN+rVV10": {"on_each_member's_sign": {"agree": 3, "disagree": 0}, "on_each_pair's_order": {"agree": 3, "disagree": 0}, "mean_difference": -0.38, "mean_absolute_difference_as_percent_of_the_mean_size": 8.4, "mean_absolute_difference_in_changes_between_members_as_percent_of_their_mean_size": 13.4}}}, {"quantity": "the tetragonal phase's static permittivity normal to the film, with its fourfold axis in the film's plane", "methods_and_checks": ["DFT, for one domain at 0 K, from structures that the learned potential PET-MAD proposed. Each functional has its own relaxations. Against measurements, the static permittivity of stress-free cells in r²SCAN+rVV10 had errors of −31 to +145% (8 values) in HfO2 and its alloys and −11 to +27% (6 values) in ZrO2 and its alloys."], "members": [{"member": "Hf0.5Zr0.5O2", "r²SCAN+rVV10": 93.6, "r²SCAN": 124.0, "PBEsol": 105.4, "LDA": 74.8}, {"member": "HfO2", "r²SCAN+rVV10": 120.4, "r²SCAN": 176.0, "PBEsol": 141.2, "LDA": 95.8}, {"member": "ZrO2", "r²SCAN+rVV10": 69.4, "r²SCAN": 80.3, "PBEsol": 77.1, "LDA": 59.4}], "agreement": {"margin": 1.0, "all methods": {"on_each_member's_sign": {"agree": 3, "disagree": 0}, "on_each_pair's_order": {"agree": 3, "disagree": 0}}, "r²SCAN against r²SCAN+rVV10": {"on_each_member's_sign": {"agree": 3, "disagree": 0}, "on_each_pair's_order": {"agree": 3, "disagree": 0}, "mean_difference": 32.3, "mean_absolute_difference_as_percent_of_the_mean_size": 34.2, "mean_absolute_difference_in_changes_between_members_as_percent_of_their_mean_size": 87.6}, "PBEsol against r²SCAN+rVV10": {"on_each_member's_sign": {"agree": 3, "disagree": 0}, "on_each_pair's_order": {"agree": 3, "disagree": 0}, "mean_difference": 13.4, "mean_absolute_difference_as_percent_of_the_mean_size": 14.2, "mean_absolute_difference_in_changes_between_members_as_percent_of_their_mean_size": 25.7}, "LDA against r²SCAN+rVV10": {"on_each_member's_sign": {"agree": 3, "disagree": 0}, "on_each_pair's_order": {"agree": 3, "disagree": 0}, "mean_difference": -17.8, "mean_absolute_difference_as_percent_of_the_mean_size": 18.8, "mean_absolute_difference_in_changes_between_members_as_percent_of_their_mean_size": 28.6}}}, {"quantity": "the monoclinic phase's static permittivity normal to the film, with its long axis (when stress-free) along the film's normal and its twofold axis in the film's plane", "methods_and_checks": ["DFT, for one domain at 0 K, from structures that the learned potential PET-MAD proposed. Each functional has its own relaxations. Against measurements, the static permittivity of stress-free cells in r²SCAN+rVV10 had errors of −31 to +145% (8 values) in HfO2 and its alloys and −11 to +27% (6 values) in ZrO2 and its alloys."], "members": [{"member": "Hf0.5Zr0.5O2", "r²SCAN+rVV10": 15.4, "r²SCAN": 15.7, "PBEsol": 16.0, "LDA": 15.2}, {"member": "HfO2", "r²SCAN+rVV10": 14.5, "r²SCAN": 14.8, "PBEsol": 15.2, "LDA": 14.5}, {"member": "ZrO2", "r²SCAN+rVV10": 16.4, "r²SCAN": 16.7, "PBEsol": 16.9, "LDA": 16.0}], "agreement": {"margin": 0.2, "all methods": {"on_each_member's_sign": {"agree": 3, "disagree": 0}, "on_each_pair's_order": {"agree": 3, "disagree": 0}}, "r²SCAN against r²SCAN+rVV10": {"on_each_member's_sign": {"agree": 3, "disagree": 0}, "on_each_pair's_order": {"agree": 3, "disagree": 0}, "mean_difference": 0.3, "mean_absolute_difference_as_percent_of_the_mean_size": 1.9, "mean_absolute_difference_in_changes_between_members_as_percent_of_their_mean_size": 0.0}, "PBEsol against r²SCAN+rVV10": {"on_each_member's_sign": {"agree": 3, "disagree": 0}, "on_each_pair's_order": {"agree": 3, "disagree": 0}, "mean_difference": 0.6, "mean_absolute_difference_as_percent_of_the_mean_size": 3.9, "mean_absolute_difference_in_changes_between_members_as_percent_of_their_mean_size": 10.5}, "LDA against r²SCAN+rVV10": {"on_each_member's_sign": {"agree": 3, "disagree": 0}, "on_each_pair's_order": {"agree": 3, "disagree": 0}, "mean_difference": -0.2, "mean_absolute_difference_as_percent_of_the_mean_size": 1.3, "mean_absolute_difference_in_changes_between_members_as_percent_of_their_mean_size": 21.1}}}]}